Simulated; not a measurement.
{"formula": "CaMnTeO6", "space_group": "P-31c", "property": "infrared spectrum", "method": {"name": "r²SCAN+U (U = 1.7 eV on Mn), from the harmonic vibrations at Γ and the Born charges, with those charges from Berry phases, and with the electronic permittivity in HSE06", "program": "dft", "known_error": "In our tests of r²SCAN on 200 measured infrared and Raman lines of 41 crystals, half of the frequencies were within 1.6% and nine in ten within 7%, soft ones worst, but no intensity was compared with a measurement; none of those tests was on a magnet."}, "notes": ["In our tests HSE06's electronic permittivity was 5% below the measured one in MnO, and 7 to 25% below PBEsol+U's in four oxides.", "By symmetry, the optical modes are 3A1g + 8Eg, seen in Raman spectra alone; 5A2u + 9Eu, seen in infrared spectra alone; and 4A1u + 5A2g, seen in neither.", "Only a few kinds of bond are examined in naming a mode's motion, so it may also stretch others.", "The magnetic order has less symmetry than the atoms, and the modes are averaged over its domains, so any splitting that it causes is left out.", "The lines are at their harmonic, transverse frequencies. Stability away from Γ wasn't calculated. Intensities are areas, averaged over directions and for a mole of the formula as it's written. A relative one has the largest as 100, and is null where symmetry forbids the line. Brackets give the direction of the field that is absorbed. Only the main shares of the kinetic energy are given.", "The values leave out spin–orbit coupling.", "The remaining notes are on the crystal's structure and ground state.", "In our tests on oxides, the gap in r²SCAN with a U missed measured ones by 0.5 eV on average, and was about as often too wide as too narrow.", "r²SCAN+U can choose the wrong magnetic order, or give one to a crystal that really has none."], "structure": {"cell": {"a": 5.051, "c": 10.109}, "sites": [["Ca", "2b", 0, 0, 0], ["Mn", "2c", "1/3", "2/3", 0.25], ["Te", "2d", "2/3", "1/3", 0.25], ["O", "12i", 0.0032, 0.3733, 0.145]], "relaxed_in": "r²SCAN+U (U = 1.7 eV on Mn)", "starting_structure": "a calculated one from the Alexandria database"}, "values": {"infrared_active_lines": 14, "strongest_line_cm-1": 489, "its_intensity_km_per_mol": 3004, "total_intensity_km_per_mol": 6549, "highest_polar_longitudinal_frequency_cm-1": 739, "lines": [{"frequency_cm-1": 75, "symmetry": "Eg", "relative_intensity": null, "raman_active": true, "kinetic_energy": "Te 47%, O 33%, Mn 20%"}, {"frequency_cm-1": 114, "symmetry": "A2g", "relative_intensity": null, "raman_active": false, "kinetic_energy": "Te 53%, O 32%"}, {"frequency_cm-1": 175, "symmetry": "Eu (⊥ c)", "relative_intensity": 0, "raman_active": false, "kinetic_energy": "Ca 97%"}, {"frequency_cm-1": 192, "symmetry": "A2u (∥ c)", "relative_intensity": 5, "raman_active": false, "kinetic_energy": "O 43%, Ca 32%, Mn 17%"}, {"frequency_cm-1": 193, "symmetry": "Eu (⊥ c)", "relative_intensity": 10, "raman_active": false, "kinetic_energy": "Ca 86%"}, {"frequency_cm-1": 204, "symmetry": "A2g", "relative_intensity": null, "raman_active": false, "kinetic_energy": "Mn 50%, Te 34%, O 16%"}, {"frequency_cm-1": 214, "symmetry": "A2u (∥ c)", "relative_intensity": 2, "raman_active": false, "kinetic_energy": "Te 37%, Ca 29%, Mn 28%"}, {"frequency_cm-1": 228, "symmetry": "Eu (⊥ c)", "relative_intensity": 3, "raman_active": false, "kinetic_energy": "O 97%"}, {"frequency_cm-1": 248, "symmetry": "Eg", "relative_intensity": null, "raman_active": true, "kinetic_energy": "O 97%"}, {"frequency_cm-1": 280, "symmetry": "A1u", "relative_intensity": null, "raman_active": false, "kinetic_energy": "Ca 97%"}, {"frequency_cm-1": 292, "symmetry": "A2g", "relative_intensity": null, "raman_active": false, "kinetic_energy": "O 87%"}, {"frequency_cm-1": 300, "symmetry": "A2u (∥ c)", "relative_intensity": 4, "raman_active": false, "kinetic_energy": "O 60%, Ca 27%"}, {"frequency_cm-1": 334, "symmetry": "A1u", "relative_intensity": null, "raman_active": false, "kinetic_energy": "O 100%"}, {"frequency_cm-1": 335, "symmetry": "Eu (⊥ c)", "relative_intensity": 29, "raman_active": false, "kinetic_energy": "O 77%, Te 22%"}, {"frequency_cm-1": 343, "symmetry": "Eg", "relative_intensity": null, "raman_active": true, "kinetic_energy": "O 75%, Te 24%"}, {"frequency_cm-1": 349, "symmetry": "A1g", "relative_intensity": null, "raman_active": true, "kinetic_energy": "O 100%"}, {"frequency_cm-1": 393, "symmetry": "Eu (⊥ c)", "relative_intensity": 0, "raman_active": false, "kinetic_energy": "Mn 53%, O 23%, Te 23%"}, {"frequency_cm-1": 398, "symmetry": "Eg", "relative_intensity": null, "raman_active": true, "kinetic_energy": "Mn 56%, O 26%, Te 19%"}, {"frequency_cm-1": 489, "symmetry": "Eu (⊥ c)", "relative_intensity": 100, "raman_active": false, "kinetic_energy": "O 78%, Mn 21%", "motion": "stretches Mn–O"}, {"frequency_cm-1": 493, "symmetry": "Eg", "relative_intensity": null, "raman_active": true, "kinetic_energy": "O 82%, Mn 17%", "motion": "stretches Mn–O"}, {"frequency_cm-1": 522, "symmetry": "Eu (⊥ c)", "relative_intensity": 22, "raman_active": false, "kinetic_energy": "O 97%", "motion": "stretches Mn–O"}, {"frequency_cm-1": 524, "symmetry": "Eg", "relative_intensity": null, "raman_active": true, "kinetic_energy": "O 98%", "motion": "stretches Mn–O"}, {"frequency_cm-1": 577, "symmetry": "A2u (∥ c)", "relative_intensity": 4, "raman_active": false, "kinetic_energy": "O 87%", "motion": "stretches Mn–O"}, {"frequency_cm-1": 578, "symmetry": "A2g", "relative_intensity": null, "raman_active": false, "kinetic_energy": "O 92%", "motion": "stretches Mn–O and Te–O"}, {"frequency_cm-1": 595, "symmetry": "Eu (⊥ c)", "relative_intensity": 11, "raman_active": false, "kinetic_energy": "O 95%", "motion": "stretches Te–O"}, {"frequency_cm-1": 603, "symmetry": "Eg", "relative_intensity": null, "raman_active": true, "kinetic_energy": "O 94%", "motion": "stretches Te–O"}, {"frequency_cm-1": 629, "symmetry": "A1g", "relative_intensity": null, "raman_active": true, "kinetic_energy": "O 100%", "motion": "stretches Mn–O"}, {"frequency_cm-1": 634, "symmetry": "A1u", "relative_intensity": null, "raman_active": false, "kinetic_energy": "O 99%", "motion": "stretches Mn–O"}, {"frequency_cm-1": 640, "symmetry": "A2u (∥ c)", "relative_intensity": 22, "raman_active": false, "kinetic_energy": "O 72%", "motion": "stretches Te–O"}, {"frequency_cm-1": 692, "symmetry": "Eu (⊥ c)", "relative_intensity": 7, "raman_active": false, "kinetic_energy": "O 94%", "motion": "stretches Te–O"}, {"frequency_cm-1": 697, "symmetry": "Eg", "relative_intensity": null, "raman_active": true, "kinetic_energy": "O 94%", "motion": "stretches Te–O"}, {"frequency_cm-1": 700, "symmetry": "A1g", "relative_intensity": null, "raman_active": true, "kinetic_energy": "O 100%", "motion": "stretches Te–O"}, {"frequency_cm-1": 704, "symmetry": "A1u", "relative_intensity": null, "raman_active": false, "kinetic_energy": "O 98%", "motion": "stretches Te–O"}, {"frequency_cm-1": 721, "symmetry": "A2g", "relative_intensity": null, "raman_active": false, "kinetic_energy": "O 72%, Mn 16%", "motion": "stretches Te–O and Mn–O"}]}, "ground_state": {"method": "r²SCAN+U", "program": "dft", "energy_above_hull_meV_per_atom": 0, "magnetic_order": "antiferromagnetic"}, "notes_on_the_results": {"notes": ["The Born charges, as means over directions and each element's atoms, are 2.75 for Ca, 3.61 for Mn, 4.89 for Te and −1.87 for O. A line's dipole needn't follow from the mean Born charges, since their principal values run from 2.05 to 4.38 for Mn, from 2.54 to 6.07 for Te and from −2.95 to −0.95 for O."]}, "run_times": {"this_property": ["r²SCAN+U finite-difference Γ-point phonons with their ground state (36 atoms, 24 k-points, spin-polarised): 14 min on 16 vCPUs (Intel Xeon).", "r²SCAN+U single point with Berry-phase polarisation, 28 runs (36 atoms, 45 k-points, spin-polarised): 17 to 87 s each on 16 vCPUs (Intel Xeon), summing to 29 min.", "HSE06 single point (36 atoms, 6 k-points, spin-polarised): 52 s on 16 vCPUs (Intel Xeon).", "HSE06 DFPT permittivity and Born charges with their ground state (36 atoms, 6 k-points, further k-points of its own for the field's response, spin-polarised): 9.7 min on 32 vCPUs (Intel Xeon).", "Together these used 17 vCPU-hours."]}}